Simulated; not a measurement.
{"defect": "interstitial O", "place": "2.2 Å into the 4H-SiC from interface 2, the C face, (000-1), of 4H-SiC under SiO₂", "stack": "SiO₂ on the polar faces of 4H-SiC", "series": ["interstitial O in a stack of SiO₂ on the polar faces of 4H-SiC, by its depth at interface 2, the C face, (000-1), of 4H-SiC under SiO₂"], "model": "The clean cell has 282 atoms and is 11.1 × 11.1 Å in the plane. It repeats 15 Å of 4H-SiC and 11 Å of amorphous SiO₂, with no vacuum. In the plane the 4H-SiC has r²SCAN's lattice constant (a = 3.078 Å). The film is one small, fully bonded network of about 2.2 g/cm³, which stands in for the glass. Interface 1 has 11 Si–O bonds to the film, with one C adatom on three Si. Interface 2 has eight C–Si and three C–O bonds to the film. The cell is one of 48 networks that were annealed by switching bonds under a model of springs, with eight H atoms on chosen sorts of site. The learned potential PET-MAD relaxed the lowest, and r²SCAN chose among eight for a low energy, a clean gap, a small field in the channel and a usual density. The cell was aged until 47 anneals and pushes with PET-MAD proposed nothing that r²SCAN put 0.01 eV lower. r²SCAN then relaxed its atoms and its period. A real interface has many local structures, and this is only one.", "method": "Plane-wave PAW DFT in our DFT code, with waves that fade out about a cutoff of 510 eV and end at 561, the one k-point (¼, ¼, ¼) and 0.01 eV of Gaussian smearing. The meta-GGA r²SCAN and the screened hybrid HSE06 each relaxed all the atoms, at a fixed lattice. The learned potential PET-MAD, which knows no charge, relaxed 68 starts near this site and proposed 31 forms. Rough neutral single points, and then the relaxed states' orbitals, suggested which charges could be stable with the Fermi level between about -0.3 and 3.4 eV on HSE06's scale below. No charge past ±4 was tried, nor past ±2 in a cell that differs from the clean one only by an O atom or an added H. r²SCAN relaxed the likeliest forms, and some that were built by rule, with the charge +2, +1, 0, −1 or −2. In each charge that it held, it also relaxed any new form among the lowest two that another learned potential found from those forms and 32 or more distortions. That search had two rounds, whose starts and forms are counted together, repeats included. The second had more and other distortions, and handed up to twice as many forms to r²SCAN. HSE06 relaxed the lowest of them and further starts, with the charge +2, +1, 0, −1 or −2. Each charge's lowest state was then solved again, in every functional, with a free spin and a search for lower electronic states. A charge counts only if it stays at the defect. Its periodic images are removed by this study's own solution of Komsa and Pasquarello's model, with a Gaussian charge and a fitted dipole between layers of calculated permittivity, lined up at the far atoms. As a check, HSE06 relaxed each state again in a cell of twice the area, without that search. A layer's band edges are calculated apart, in the same functional on a k-mesh, and lined up by the potential at its inner atoms. They are the bulk material's, and lack a thin layer's confinement, though a monolayer's are those of the lone sheet. A crystal's have r²SCAN's shift from spin–orbit coupling, which nothing else has, and a glass's lie in the tails of its bands. No energy has vibrations or temperature.", "known_errors": "Against 10 measured levels of dangling bonds at Si and SiC under SiO₂, HSE06 was 0.58 eV off on average (28% of the gap). That failed our check, as it did no better between like cases than predicting no change. On Si its +1/0 levels were on average 0.31 eV too low (28%), and its 0/−1 levels 0.13 eV too high (12%). On SiC those of a C adatom over a second-layer C, which may not be the measured centre, were 2.01 eV too high (62%). On the hollow site, which was tried afterwards, its +1/0 level was 0.43 eV too low (13%), and its 0/−1 level 0.92 eV too high (28%). Against 46 measured levels of main-group defects in bulk crystals, placed in the middle of such stacks' channels, HSE06 gave a value for 43, and was 0.13 eV off on average (7% of the gap). That missed our marks, but beat predicting no change between like cases. Against 24 measured levels of transition metals placed likewise, HSE06 was 0.18 eV off on average (13% of the gap). That passed our check. Against 9 measured levels in insulators, which are less surely assigned, HSE06 gave a value for 7, and was 0.54 eV off on average (8% of the insulator's calculated gap), mostly too low. That missed our marks, but beat predicting no change between like cases. Against 36 measured valence offsets at insulators, HSE06 was 0.73 eV off on average (36% of their size), mostly too low. That missed our marks, but beat predicting no change between like cases. HSE06's isotropic hyperfine couplings were a median of 22% from 9 measured ones. That missed our marks, but beat predicting no change between like cases. This stack's HSE06 barrier for holes from 4H-SiC into amorphous SiO₂, at its (0001) face, is 0.64 eV (23%) under the median of 4 laboratories' measurements, which span 1.1 eV. This stack's HSE06 barrier for electrons from the valence edge of 4H-SiC into amorphous SiO₂, at its (0001) face, is 0.72 eV (12%) under one laboratory's measurement. A 4×4 k-mesh moved r²SCAN's formation energies of seven defects by up to 0.03 eV (about 1%) in a stack on Si that is 12 Å wide, and a Si vacancy's by 0.18 eV (about 5%) in one of 11 Å. The search for forms had one round unless the method says two, and it can miss a lower one, above all in a glass. After one round, a harder search put some charge over 0.1 eV lower in r²SCAN in 18 of 70 random defects, by 0.55 eV on average (19% of those formation energies) and up to 1.3. After two, a third round did so in 8 of 50 others, by 0.47 eV on average (23% of those formation energies) and up to 1.0. A state with fewer than two unpaired electrons had our DFT code's light search for lower electronic states, and its standard one lowered none of 180 such states. In 139 defects, VASP's r²SCAN levels on the same structures differed by 0.02 eV on average (0.8% of the first layer's HSE06 gap).", "notes": ["In HSE06 these atoms have left their sites in the clean stack, by up to 2.2 Å: in charge +2 and +1, C3. The energies and levels of such a charge include that rearrangement.", "In HSE06's charge +1, −1 and −2 one of the interface's own C–O bonds has broken (C3–O256), which takes up to two electrons. A level that breaks it may be the stack's own, and not the defect's.", "In HSE06's charge +2 and +1 the added atom has pushed one of the stack's own over 2 Å away. The place given is the added atom's, and the trap may lie several Å from it.", "In charge +2 it lies 1.1 Å into the 4H-SiC from interface 2, the C face, (000-1), of 4H-SiC under SiO₂.", "In charge +1 it lies 0.9 Å into the 4H-SiC from interface 2, the C face, (000-1), of 4H-SiC under SiO₂."], "conventions": "Edges, levels and orbitals count from each functional's own valence edge of 4H-SiC, where that layer comes nearest to the defect. A formation energy has the Fermi level there, and exchanges atoms with O₂ molecules. Atoms keep their numbers in the clean stack. The near atoms' places count from the defect's centre, with z across the layers. Each is at its periodic image nearest that, so a bond may cross the cell's edge. An IAO charge is an atom's charge in our DFT code's intrinsic atomic orbitals. A distortion includes any shift of whole layers against each other, which so small a cell can exaggerate.", "band_edges_eV": {"HSE06": {"4H-SiC": {"valence": 0.0, "conduction": 3.13}, "amorphous SiO₂": {"valence": -2.38, "conduction": 5.09}}, "HISS": {"4H-SiC": {"valence": 0.0, "conduction": 3.67}, "amorphous SiO₂": {"valence": -2.7, "conduction": 5.85}}, "TASK": {"4H-SiC": {"valence": 0.0, "conduction": 2.96}, "amorphous SiO₂": {"valence": -2.14, "conduction": 6.36}}, "r²SCAN": {"4H-SiC": {"valence": 0.0, "conduction": 2.6}, "amorphous SiO₂": {"valence": -1.94, "conduction": 4.42}}, "G₀W₀ from HSE06, in the bulk crystal, on HSE06's scale, with no like correction to the defect's levels": {"known_error": "G₀W₀'s edges aren't shown to be better than the hybrids'. It has no vertex terms or vibrations, its gap of Si is 1.41 eV, or 26% over the 1.12 measured at room temperature, and a start from r²SCAN made seven crystals' gaps 6 to 15% narrower.", "4H-SiC": {"valence": -0.68, "conduction": 3.01}}}, "lowest held charges as the Fermi level rises through the gap of 4H-SiC": {"HSE06": ["+2", "+1", "0", "−2"], "HISS": ["+2", "+1", "0", "−1", "−2"], "TASK": ["+2", "+1", "0", "−1", "−2"], "r²SCAN": ["+2", "+1", "0", "−1", "−2"]}, "charge_transition_levels": [{"charges": "+2/+1", "eV": {"HSE06": 0.9, "HISS": 1.08, "TASK": 0.61, "r²SCAN": 0.44}, "against 4H-SiC": {"in the gap": ["HSE06", "HISS", "TASK", "r²SCAN"]}, "in_HSE06": {"both_charges_can_be_the_lowest": true, "mass_weighted_distortion_angstrom_root_u": 10.7, "note": "The two charges differ in their bonds, so the distortion and any relaxation energy include that rebonding, which may have a barrier.", "from the edges of 4H-SiC, eV": {"over_valence": 0.9, "under_conduction": 2.23}, "from the edges of amorphous SiO₂, eV": {"over_valence": 3.28, "under_conduction": 4.19}, "at the fixed atoms of charge +2": {"vertical_level_eV": 1.99, "relaxation_energy_eV": 1.09}, "at the fixed atoms of charge +1": {"vertical_level_eV": 0.16, "relaxation_energy_eV": 0.74}, "eV in a cell of twice the area": 0.91}}, {"charges": "+1/0", "eV": {"HSE06": 1.67, "HISS": 2.02, "TASK": 1.56, "r²SCAN": 1.37}, "against 4H-SiC": {"in the gap": ["HSE06", "HISS", "TASK", "r²SCAN"]}, "in_HSE06": {"both_charges_can_be_the_lowest": true, "mass_weighted_distortion_angstrom_root_u": 13.8, "note": "The two charges differ in their bonds, so the distortion and any relaxation energy include that rebonding, which may have a barrier.", "from the edges of 4H-SiC, eV": {"over_valence": 1.67, "under_conduction": 1.47}, "from the edges of amorphous SiO₂, eV": {"over_valence": 4.05, "under_conduction": 3.42}, "at the fixed atoms of charge +1": {"vertical_level_eV": 2.43, "relaxation_energy_eV": 0.77}, "eV in a cell of twice the area": 1.69}}, {"charges": "0/−1", "eV": {"HSE06": 2.98, "HISS": 3.29, "TASK": 2.47, "r²SCAN": 2.34}, "against 4H-SiC": {"in the gap": ["HSE06", "HISS", "TASK", "r²SCAN"]}, "in_HSE06": {"both_charges_can_be_the_lowest": false, "mass_weighted_distortion_angstrom_root_u": 14.8, "note": "The two charges differ in their bonds, so the distortion and any relaxation energy include that rebonding, which may have a barrier.", "from the edges of 4H-SiC, eV": {"over_valence": 2.98, "under_conduction": 0.15}, "from the edges of amorphous SiO₂, eV": {"over_valence": 5.36, "under_conduction": 2.11}, "at the fixed atoms of charge −1": {"vertical_level_eV": 0.46, "relaxation_energy_eV": 2.52}, "eV in a cell of twice the area": 3.0}}, {"charges": "0/−2", "eV": {"HSE06": 2.97, "HISS": 3.36, "TASK": 2.56, "r²SCAN": 2.46}, "against 4H-SiC": {"in the gap": ["HSE06", "HISS", "TASK", "r²SCAN"]}, "in_HSE06": {"both_charges_can_be_the_lowest": true, "mass_weighted_distortion_angstrom_root_u": 15.5, "note": "The two charges differ in their bonds, so the distortion and any relaxation energy include that rebonding, which may have a barrier.", "from the edges of 4H-SiC, eV": {"over_valence": 2.97, "under_conduction": 0.16}, "from the edges of amorphous SiO₂, eV": {"over_valence": 5.35, "under_conduction": 2.12}, "eV in a cell of twice the area": 2.99}}, {"charges": "−1/−2", "eV": {"HSE06": 2.96, "HISS": 3.44, "TASK": 2.65, "r²SCAN": 2.58}, "against 4H-SiC": {"in the gap": ["HSE06", "HISS", "TASK", "r²SCAN"]}, "in_HSE06": {"both_charges_can_be_the_lowest": false, "mass_weighted_distortion_angstrom_root_u": 1.5, "from the edges of 4H-SiC, eV": {"over_valence": 2.96, "under_conduction": 0.17}, "from the edges of amorphous SiO₂, eV": {"over_valence": 5.34, "under_conduction": 2.13}, "at the fixed atoms of charge −1": {"vertical_level_eV": 3.6, "relaxation_energy_eV": 0.63}, "at the fixed atoms of charge −2": {"vertical_level_eV": 2.31, "relaxation_energy_eV": 0.65}, "eV in a cell of twice the area": 2.98}}], "U = E(q+1) + E(q−1) − 2E(q), in eV, by q": {"+1": {"HSE06": 0.76, "HISS": 0.94, "TASK": 0.95, "r²SCAN": 0.93}, "0": {"HSE06": 1.31, "HISS": 1.27, "TASK": 0.91, "r²SCAN": 0.97}, "−1": {"HSE06": -0.02, "HISS": 0.15, "TASK": 0.19, "r²SCAN": 0.24}}, "charge_states": [{"charge": "+2", "formation_energy_eV": {"HSE06": -2.81, "HISS": -3.5, "r²SCAN": -2.17}, "in_HSE06": {"net_spin_moment_mu_B": 0, "atoms": [{"atom": "O283", "bonds_angstrom": {"Si20": 1.743, "Si17": 1.772, "Si18": 1.849}, "bond_angles_degrees": [110.9, 115.0, 123.7], "iao_charge": -0.79}, {"atom": "C3", "bonds_angstrom": {"O256": 1.297, "C13": 1.375, "Si17": 1.802}, "bond_angles_degrees": [112.8, 121.6, 125.4], "iao_charge": 0.11, "iao_charge_in_the_clean_stack": -0.56}, {"atom": "Si18", "bonds_angstrom": {"C33": 1.828, "C4": 1.835, "O283": 1.849, "C14": 1.907}, "bond_angles_degrees": [100.6, 108.3, 110.7, 110.8, 112.0, 114.0], "iao_charge": 1.2, "iao_charge_in_the_clean_stack": 1.04}, {"atom": "Si20", "bonds_angstrom": {"O283": 1.743, "C8": 1.84, "C35": 1.884, "C7": 1.888}, "bond_angles_degrees": [95.2, 109.0, 110.2, 113.3, 113.7, 114.0], "iao_charge": 1.22, "iao_charge_in_the_clean_stack": 1.03}, {"atom": "C13", "bonds_angstrom": {"C3": 1.375, "Si201": 1.85, "Si24": 1.896, "Si25": 1.979}, "bond_angles_degrees": [96.0, 99.5, 108.6, 109.8, 119.9, 124.8], "iao_charge": -0.82, "iao_charge_in_the_clean_stack": -1.12}, {"atom": "Si17", "bonds_angstrom": {"O283": 1.772, "C32": 1.798, "C3": 1.802, "C2": 1.836}, "bond_angles_degrees": [89.1, 94.0, 109.5, 115.4, 122.0, 124.4], "iao_charge": 1.23, "iao_charge_in_the_clean_stack": 1.08}], "new_bonds_angstrom": {"C3–C13": 1.38, "Si17–O283": 1.77, "Si18–O283": 1.85, "Si20–O283": 1.74}, "broken_bonds_angstrom": {"C3–Si18": 3.15, "C3–Si20": 4.06, "C13–Si17": 2.78}, "largest_move_of_a_host_atom_angstrom": {"within 5 Å": 2.1, "beyond": 0.67}, "localised_orbitals": [{"eV": 1.7, "spin": "both", "filling": 0.0, "share_on_the_near_atoms": 0.62, "largest_shares": {"C3": 0.36, "O256": 0.1, "C13": 0.08, "Si25": 0.06}}], "included_correction_for_periodic_images_eV": 0.47, "near_atoms_angstrom": {"Si20": [0.47, 0.41, -0.87], "C35": [0.4, 0.34, 1.01], "O283": [-1.19, -0.04, -1.11], "Si48": [-0.01, -1.39, 1.7], "Si17": [-1.46, -1.74, -0.68], "C7": [1.61, -0.88, -1.65], "Si51": [-0.91, 1.56, 1.68], "C8": [0.73, 2.11, -1.54], "C32": [-1.76, -1.88, 1.08], "Si53": [2.08, 0.83, 1.7], "Si18": [-2.62, 1.08, -0.76], "C33": [-2.64, 1.05, 1.06], "C34": [1.23, -2.63, 0.99], "Si19": [1.29, -2.64, -0.92], "C2": [-0.45, -3.09, -1.41], "Si21": [-0.53, 3.32, -0.83], "C36": [-0.51, 3.29, 1.04], "C4": [-2.22, 2.75, -1.42], "C3": [-2.74, -1.83, -1.95], "O256": [-2.41, -1.22, -3.04], "C14": [-4.29, 0.46, -1.46], "C13": [-3.87, -2.59, -1.77], "Si25": [-4.89, -1.2, -0.79], "Si24": [-3.95, -4.21, -0.78], "Si201": [-4.48, -3.2, -3.41]}}, "change of HSE06's formation energy in a cell of twice the area, eV": -0.04, "higher_forms_without_the_electronic_search": {"HSE06": [{"eV_higher": 0.19, "net_spin_moment_mu_B": 0, "new_bonds_angstrom": {"C3–C13": 1.46, "C3–C32": 1.46, "Si17–O256": 1.58, "Si17–O283": 1.73, "Si18–O283": 1.86, "Si20–O283": 1.73}, "broken_bonds_angstrom": {"C3–Si18": 3.15, "C3–Si20": 3.87, "C3–O256": 2.92, "C13–Si17": 2.53, "Si17–C32": 2.84}}], "r²SCAN": [{"eV_higher": 0.09, "net_spin_moment_mu_B": 0, "new_bonds_angstrom": {"C3–C13": 1.47, "C3–C32": 1.47, "Si17–O256": 1.58, "Si17–O283": 1.73, "Si18–O283": 1.86, "Si20–O283": 1.73}, "broken_bonds_angstrom": {"C3–Si18": 3.15, "C3–Si20": 3.86, "C3–O256": 2.92, "C13–Si17": 2.53, "Si17–C32": 2.85}}, {"eV_higher": 0.69, "net_spin_moment_mu_B": 0, "new_bonds_angstrom": {"C3–Si214": 1.94, "Si17–O283": 1.88, "Si18–O283": 1.81, "Si20–O283": 1.87}, "broken_bonds_angstrom": {"C3–Si17": 3.04, "C3–Si18": 3.81, "C3–Si20": 3.79, "Si214–O256": 3.05}}, {"eV_higher": 1.19, "net_spin_moment_mu_B": 0, "new_bonds_angstrom": {"Si17–O283": 1.88, "Si18–O283": 1.81, "Si20–O283": 1.85}, "broken_bonds_angstrom": {"C3–Si17": 3.22, "C3–Si18": 4.67, "C3–Si20": 4.0}}, {"eV_higher": 1.26, "net_spin_moment_mu_B": 0, "new_bonds_angstrom": {"C3–O283": 1.32, "Si17–O283": 1.92, "Si20–O283": 1.82}, "broken_bonds_angstrom": {"C3–Si17": 2.59, "C3–Si20": 2.72}}, {"eV_higher": 3.77, "net_spin_moment_mu_B": 0, "new_bonds_angstrom": {"C3–O283": 1.61, "Si17–O256": 1.66, "Si20–O283": 1.69, "C35–O283": 1.47}, "broken_bonds_angstrom": {"C3–O256": 2.45, "Si17–C32": 3.09, "Si20–C35": 2.96}}]}}, {"charge": "+1", "formation_energy_eV": {"HSE06": -1.91, "HISS": -2.43, "r²SCAN": -1.73}, "in_HSE06": {"net_spin_moment_mu_B": 1, "atoms": [{"atom": "O283", "bonds_angstrom": {"Si20": 1.715, "Si17": 1.766, "Si18": 1.853}, "bond_angles_degrees": [114.1, 117.3, 123.6], "iao_charge": -0.8}, {"atom": "C3", "bonds_angstrom": {"C13": 1.518, "C32": 1.521, "Si17": 1.745}, "bond_angles_degrees": [100.1, 122.0, 135.5], "iao_charge": -0.4, "iao_charge_in_the_clean_stack": -0.56}, {"atom": "Si18", "bonds_angstrom": {"C33": 1.824, "C4": 1.847, "O283": 1.853, "C14": 1.872}, "bond_angles_degrees": [101.0, 109.7, 109.8, 109.9, 112.1, 114.1], "iao_charge": 1.22, "iao_charge_in_the_clean_stack": 1.04}, {"atom": "Si20", "bonds_angstrom": {"O283": 1.715, "C8": 1.834, "C35": 1.879, "C7": 1.893}, "bond_angles_degrees": [99.7, 104.6, 109.0, 113.3, 114.1, 114.6], "iao_charge": 1.22, "iao_charge_in_the_clean_stack": 1.03}, {"atom": "O256", "bonds_angstrom": {"Si17": 1.595, "Si214": 1.636}, "bond_angles_degrees": [137.0], "iao_charge": -0.89, "iao_charge_in_the_clean_stack": -0.67}, {"atom": "C13", "bonds_angstrom": {"C3": 1.518, "Si24": 1.828, "Si25": 1.866, "Si201": 1.932}, "bond_angles_degrees": [92.2, 94.8, 106.9, 110.4, 118.3, 136.3], "iao_charge": -0.85, "iao_charge_in_the_clean_stack": -1.12}, {"atom": "Si17", "bonds_angstrom": {"O256": 1.595, "C3": 1.745, "O283": 1.766, "C2": 1.848}, "bond_angles_degrees": [94.7, 95.5, 97.3, 115.8, 121.1, 133.3], "iao_charge": 1.48, "iao_charge_in_the_clean_stack": 1.08}, {"atom": "C32", "bonds_angstrom": {"C3": 1.521, "Si58": 1.886, "Si46": 1.886, "Si48": 1.985}, "bond_angles_degrees": [100.0, 105.3, 105.6, 109.9, 110.6, 124.8], "iao_charge": -0.75, "iao_charge_in_the_clean_stack": -1.07}], "new_bonds_angstrom": {"C3–C13": 1.52, "C3–C32": 1.52, "Si17–O256": 1.59, "Si17–O283": 1.77, "Si18–O283": 1.85, "Si20–O283": 1.71}, "broken_bonds_angstrom": {"C3–Si18": 3.03, "C3–Si20": 3.83, "C3–O256": 2.91, "C13–Si17": 2.51, "Si17–C32": 2.86}, "largest_move_of_a_host_atom_angstrom": {"within 5 Å": 2.21, "beyond": 0.16}, "hirshfeld_spins": {"C3": 0.43}, "hyperfine_couplings_MHz": [{"atom": "C3", "isotope": "C-13", "isotropic": 82.6, "principal_values": [23.1, 24.5, 200.0]}, {"atom": "Si25", "isotope": "Si-29", "isotropic": -73.3, "principal_values": [-81.7, -69.7, -68.3]}, {"atom": "Si58", "isotope": "Si-29", "isotropic": -67.9, "principal_values": [-78.2, -63.2, -62.4]}, {"atom": "Si17", "isotope": "Si-29", "isotropic": 41.3, "principal_values": [37.1, 42.8, 44.1]}], "localised_orbitals": [{"eV": 0.34, "spin": "up", "filling": 1.0, "share_on_the_near_atoms": 0.57, "largest_shares": {"C3": 0.36, "C32": 0.09, "C13": 0.08}}, {"eV": 2.3, "spin": "down", "filling": 0.0, "share_on_the_near_atoms": 0.56, "largest_shares": {"C3": 0.34, "C32": 0.05}}], "included_correction_for_periodic_images_eV": 0.12, "near_atoms_angstrom": {"C35": [0.35, 0.32, 0.96], "Si20": [0.49, 0.44, -0.91], "O283": [-1.13, 0.09, -1.34], "Si48": [-0.15, -1.43, 1.55], "Si51": [-0.92, 1.55, 1.68], "C7": [1.64, -0.85, -1.68], "C8": [0.79, 2.14, -1.54], "Si53": [2.04, 0.81, 1.67], "Si17": [-1.4, -1.59, -1.81], "Si18": [-2.59, 1.05, -0.73], "C32": [-1.97, -1.97, 0.97], "C33": [-2.63, 1.02, 1.09], "C34": [1.17, -2.64, 0.93], "Si19": [1.29, -2.63, -0.98], "C3": [-2.46, -1.96, -0.47], "Si21": [-0.51, 3.33, -0.84], "C36": [-0.52, 3.28, 1.04], "C2": [-0.36, -3.12, -1.71], "Si58": [-3.13, -0.69, 1.72], "C4": [-2.2, 2.74, -1.38], "O256": [-1.98, -1.24, -3.25], "C14": [-4.23, 0.47, -1.41], "C13": [-3.63, -2.57, -1.22], "Si46": [-2.26, -3.67, 1.74], "Si25": [-4.84, -1.23, -0.75], "Si214": [-3.3, -0.48, -3.85], "Si24": [-3.95, -4.27, -0.62], "Si201": [-4.02, -3.06, -3.05]}}, "change of HSE06's formation energy in a cell of twice the area, eV": -0.03, "higher_forms_without_the_electronic_search": {"r²SCAN": [{"eV_higher": 0.28, "net_spin_moment_mu_B": 1, "new_bonds_angstrom": {"C3–C13": 1.44, "C3–Si201": 1.78, "Si17–O283": 1.83, "Si18–O283": 1.82, "Si20–O283": 1.81}, "broken_bonds_angstrom": {"C3–Si17": 2.51, "C3–Si18": 3.96, "C3–Si20": 4.83, "C13–Si201": 2.83}}, {"eV_higher": 0.52, "net_spin_moment_mu_B": 1, "new_bonds_angstrom": {"C3–C13": 1.42, "Si17–O283": 1.8, "Si18–O283": 1.83, "Si20–O283": 1.72}, "broken_bonds_angstrom": {"C3–Si18": 3.08, "C3–Si20": 4.02, "C13–Si17": 2.76}}, {"eV_higher": 0.88, "net_spin_moment_mu_B": 1, "new_bonds_angstrom": {"C3–Si214": 1.91, "Si17–O283": 2.0, "Si18–O283": 1.76, "Si20–O283": 1.79}, "broken_bonds_angstrom": {"C3–Si17": 2.29, "C3–Si18": 3.39, "C3–Si20": 3.42, "Si214–O256": 2.82}}, {"eV_higher": 1.07, "net_spin_moment_mu_B": 1, "new_bonds_angstrom": {"C3–O283": 1.39, "Si17–O283": 1.79, "Si20–O283": 1.75}, "broken_bonds_angstrom": {"C3–Si17": 2.57, "C3–Si20": 2.62}}, {"eV_higher": 2.93, "net_spin_moment_mu_B": 1, "new_bonds_angstrom": {"C3–O283": 1.63, "Si17–O256": 1.66, "Si20–O283": 1.68, "C35–O283": 1.47}, "broken_bonds_angstrom": {"C3–O256": 2.44, "Si17–C32": 3.04, "Si20–C35": 2.95}}]}}, {"charge": "0", "formation_energy_eV": {"HSE06": -0.25, "HISS": -0.41, "r²SCAN": -0.36}, "in_HSE06": {"net_spin_moment_mu_B": 0, "atoms": [{"atom": "O283", "bonds_angstrom": {"C35": 1.395, "Si20": 1.605}, "bond_angles_degrees": [147.4], "iao_charge": -0.68}, {"atom": "Si20", "bonds_angstrom": {"O283": 1.605, "C7": 1.874, "C8": 1.884, "C3": 1.895}, "bond_angles_degrees": [83.8, 100.9, 106.3, 115.9, 119.4, 120.5], "iao_charge": 1.25, "iao_charge_in_the_clean_stack": 1.03}, {"atom": "C35", "bonds_angstrom": {"O283": 1.395, "Si53": 1.858, "Si51": 1.859, "Si48": 1.865}, "bond_angles_degrees": [88.6, 102.2, 114.5, 115.0, 115.7, 117.7], "iao_charge": -0.62, "iao_charge_in_the_clean_stack": -1.04}], "new_bonds_angstrom": {"Si20–O283": 1.61, "C35–O283": 1.39}, "broken_bonds_angstrom": {"Si20–C35": 2.88}, "largest_move_of_a_host_atom_angstrom": {"within 5 Å": 0.53, "beyond": 0.21}, "included_correction_for_periodic_images_eV": 0.0, "near_atoms_angstrom": {"O283": [0.0, 0.0, 0.0], "C35": [0.32, 0.29, 1.33], "Si20": [0.29, 0.27, -1.55], "Si48": [-0.1, -1.47, 1.77], "C3": [-1.5, -0.28, -1.78], "Si51": [-0.97, 1.56, 1.77], "C7": [1.68, -0.94, -1.87], "Si17": [-1.8, -1.94, -0.86], "Si53": [2.06, 0.8, 1.7], "C8": [0.75, 2.1, -1.69], "C32": [-1.8, -1.93, 1.05], "Si18": [-2.62, 1.01, -0.84], "C33": [-2.62, 1.01, 1.05], "C34": [1.19, -2.63, 0.96], "Si19": [1.19, -2.63, -0.99], "Si21": [-0.53, 3.25, -0.88], "C36": [-0.52, 3.24, 1.02]}}, "change of HSE06's formation energy in a cell of twice the area, eV": -0.01, "higher_forms_without_the_electronic_search": {"HSE06": [{"eV_higher": 0.07, "net_spin_moment_mu_B": 0, "new_bonds_angstrom": {"C3–C13": 1.61, "C3–C32": 1.58, "Si17–O256": 1.61, "Si17–O283": 1.78, "Si18–O283": 1.87, "Si20–O283": 1.68}, "broken_bonds_angstrom": {"C3–Si18": 2.57, "C3–Si20": 3.75, "C3–O256": 2.91, "C13–Si17": 2.4, "Si17–C32": 2.82}}], "r²SCAN": [{"eV_higher": 0.04, "net_spin_moment_mu_B": 0, "new_bonds_angstrom": {"C3–C13": 1.62, "C3–C32": 1.59, "Si17–O256": 1.61, "Si17–O283": 1.79, "Si18–O283": 1.88, "Si20–O283": 1.68}, "broken_bonds_angstrom": {"C3–Si18": 2.57, "C3–Si20": 3.75, "C3–O256": 2.91, "C13–Si17": 2.41, "Si17–C32": 2.83}}, {"eV_higher": 0.28, "net_spin_moment_mu_B": 0, "new_bonds_angstrom": {"C3–Si214": 1.92, "Si18–O283": 1.67, "Si20–O283": 1.68}, "broken_bonds_angstrom": {"C3–Si18": 3.21, "C3–Si20": 3.26, "Si214–O256": 2.68}}, {"eV_higher": 0.8, "net_spin_moment_mu_B": 0, "new_bonds_angstrom": {"C3–O283": 1.41, "Si17–O283": 1.59}, "broken_bonds_angstrom": {"C3–Si17": 2.73}}, {"eV_higher": 1.12, "net_spin_moment_mu_B": 0, "new_bonds_angstrom": {"Si17–O256": 1.95, "Si17–O283": 1.64, "C32–O283": 1.41}, "broken_bonds_angstrom": {"Si17–C32": 2.84}}, {"eV_higher": 1.39, "net_spin_moment_mu_B": 0, "new_bonds_angstrom": {"C3–C13": 1.47, "Si17–O283": 1.77, "Si18–O283": 1.92, "Si20–O283": 1.65}, "broken_bonds_angstrom": {"C3–Si18": 2.49, "C3–Si20": 3.92, "C13–Si17": 2.71}}, {"eV_higher": 1.42, "net_spin_moment_mu_B": 0, "new_bonds_angstrom": {"C35–O283": 1.4, "Si48–O283": 1.58}, "broken_bonds_angstrom": {"C35–Si48": 2.8}}]}}, {"charge": "−1", "formation_energy_eV": {"HSE06": 2.74, "HISS": 2.88, "r²SCAN": 1.98}, "in_HSE06": {"net_spin_moment_mu_B": 1, "atoms": [{"atom": "O283", "bonds_angstrom": {"C32": 1.399, "Si17": 1.775}, "bond_angles_degrees": [137.3], "iao_charge": -0.69}, {"atom": "C3", "bonds_angstrom": {"Si20": 1.811, "Si18": 1.817, "Si17": 1.859}, "bond_angles_degrees": [116.9, 120.5, 122.0], "iao_charge": -0.87, "iao_charge_in_the_clean_stack": -0.56}, {"atom": "O256", "bonds_angstrom": {"Si214": 1.609, "Si17": 1.735}, "bond_angles_degrees": [123.4], "iao_charge": -0.92, "iao_charge_in_the_clean_stack": -0.67}, {"atom": "Si17", "bonds_angstrom": {"O256": 1.735, "O283": 1.775, "C3": 1.859, "C2": 1.895, "C13": 1.912}, "iao_charge": 1.32, "iao_charge_in_the_clean_stack": 1.08}, {"atom": "C32", "bonds_angstrom": {"O283": 1.399, "Si46": 1.857, "Si58": 1.86, "Si48": 1.86}, "bond_angles_degrees": [81.7, 109.1, 113.8, 114.8, 114.9, 118.4], "iao_charge": -0.62, "iao_charge_in_the_clean_stack": -1.07}], "new_bonds_angstrom": {"Si17–O256": 1.73, "Si17–O283": 1.77, "C32–O283": 1.4}, "broken_bonds_angstrom": {"C3–O256": 2.46, "Si17–C32": 2.96}, "largest_move_of_a_host_atom_angstrom": {"within 5 Å": 0.94, "beyond": 0.52}, "hirshfeld_spins": {"C3": 0.58}, "hyperfine_couplings_MHz": [{"atom": "C3", "isotope": "C-13", "isotropic": 69.7, "principal_values": [2.6, 2.8, 203.6]}, {"atom": "O256", "isotope": "O-17", "isotropic": -30.1, "principal_values": [-53.3, -18.5, -18.4]}, {"atom": "C35", "isotope": "C-13", "isotropic": 36.8, "principal_values": [32.6, 32.8, 45.1]}, {"atom": "Si20", "isotope": "Si-29", "isotropic": 38.8, "principal_values": [37.8, 38.1, 40.4]}], "localised_orbitals": [{"eV": 0.46, "spin": "up", "filling": 1.0, "share_on_the_near_atoms": 0.66, "largest_shares": {"O283": 0.26, "C32": 0.13, "C13": 0.08, "Si48": 0.04}}, {"eV": 0.48, "spin": "down", "filling": 1.0, "share_on_the_near_atoms": 0.67, "largest_shares": {"O283": 0.27, "C32": 0.13, "C13": 0.09, "Si48": 0.05}}, {"eV": 3.5, "spin": "down", "filling": 0.0, "share_on_the_near_atoms": 0.58, "largest_shares": {"C3": 0.5}}], "included_correction_for_periodic_images_eV": 0.11, "near_atoms_angstrom": {"Si20": [0.35, 0.32, -0.94], "C35": [0.37, 0.33, 1.0], "C3": [-1.38, -0.17, -1.2], "Si48": [-0.05, -1.39, 1.68], "Si51": [-0.93, 1.54, 1.67], "C7": [1.63, -0.89, -1.68], "C8": [0.73, 2.08, -1.52], "Si53": [2.04, 0.82, 1.66], "C32": [-1.79, -1.91, 1.28], "Si18": [-2.65, 1.05, -0.75], "C34": [1.16, -2.63, 0.94], "Si19": [1.16, -2.64, -1.03], "O283": [-1.82, -2.47, 0.0], "C33": [-2.67, 1.07, 1.12], "Si17": [-1.85, -1.9, -1.68], "Si21": [-0.55, 3.29, -0.84], "C36": [-0.53, 3.28, 1.05], "Si58": [-3.1, -0.66, 1.72], "C2": [-0.47, -3.2, -1.79], "O256": [-1.99, -1.3, -3.3], "Si46": [-2.22, -3.65, 1.77], "C13": [-3.66, -2.49, -1.63], "Si214": [-3.3, -0.55, -3.85]}}, "change of HSE06's formation energy in a cell of twice the area, eV": 0.01, "higher_forms_without_the_electronic_search": {"r²SCAN": [{"eV_higher": 1.27, "net_spin_moment_mu_B": 1, "new_bonds_angstrom": {"Si18–O283": 1.9, "Si20–O283": 1.66, "Si51–O283": 1.91}, "broken_bonds_angstrom": {"Si20–C35": 3.06}}, {"eV_higher": 2.06, "net_spin_moment_mu_B": 1, "new_bonds_angstrom": {"Si18–O283": 1.64, "Si20–O283": 1.72, "Si51–O283": 1.9}, "broken_bonds_angstrom": {"C3–Si18": 2.56}}]}}, {"charge": "−2", "formation_energy_eV": {"HSE06": 5.7, "HISS": 6.32, "r²SCAN": 4.56}, "in_HSE06": {"net_spin_moment_mu_B": 0, "atoms": [{"atom": "O283", "bonds_angstrom": {"C32": 1.405, "Si17": 1.861, "Si46": 2.045}, "bond_angles_degrees": [61.5, 131.7, 165.6], "iao_charge": -0.69}, {"atom": "C3", "bonds_angstrom": {"Si20": 1.749, "Si18": 1.756, "Si17": 1.807}, "bond_angles_degrees": [115.1, 121.1, 122.9], "iao_charge": -1.25, "iao_charge_in_the_clean_stack": -0.56}, {"atom": "O256", "bonds_angstrom": {"Si214": 1.602, "Si17": 1.745}, "bond_angles_degrees": [119.7], "iao_charge": -0.94, "iao_charge_in_the_clean_stack": -0.67}, {"atom": "Si17", "bonds_angstrom": {"O256": 1.745, "C3": 1.807, "O283": 1.861, "C2": 1.908, "C13": 1.935}, "iao_charge": 1.3, "iao_charge_in_the_clean_stack": 1.08}, {"atom": "C32", "bonds_angstrom": {"O283": 1.405, "Si46": 1.847, "Si48": 1.853, "Si58": 1.854}, "bond_angles_degrees": [76.6, 112.3, 114.5, 114.8, 115.9, 117.4], "iao_charge": -0.62, "iao_charge_in_the_clean_stack": -1.07}], "new_bonds_angstrom": {"Si17–O256": 1.74, "Si17–O283": 1.86, "C32–O283": 1.41, "Si46–O283": 2.05}, "broken_bonds_angstrom": {"C3–O256": 2.6, "Si17–C32": 2.99}, "largest_move_of_a_host_atom_angstrom": {"within 5 Å": 1.15, "beyond": 0.59}, "localised_orbitals": [{"eV": 0.99, "spin": "both", "filling": 1.0, "share_on_the_near_atoms": 0.71, "largest_shares": {"O283": 0.3, "C32": 0.12, "C13": 0.1}}, {"eV": 2.5, "spin": "both", "filling": 1.0, "share_on_the_near_atoms": 0.62, "largest_shares": {"C3": 0.55}}], "included_correction_for_periodic_images_eV": 0.4, "near_atoms_angstrom": {"Si20": [0.27, 0.3, -0.95], "C35": [0.39, 0.35, 1.02], "C3": [-1.38, -0.19, -1.24], "Si48": [-0.05, -1.36, 1.66], "Si51": [-0.93, 1.54, 1.66], "C7": [1.62, -0.89, -1.67], "C8": [0.72, 2.08, -1.51], "Si53": [2.04, 0.83, 1.67], "Si18": [-2.6, 0.99, -0.76], "C32": [-1.79, -1.89, 1.28], "C34": [1.17, -2.63, 0.94], "Si19": [1.15, -2.63, -1.03], "C33": [-2.67, 1.09, 1.13], "Si17": [-1.85, -1.87, -1.7], "O283": [-1.89, -2.53, 0.03], "Si21": [-0.55, 3.28, -0.83], "C36": [-0.52, 3.28, 1.06], "Si58": [-3.09, -0.64, 1.71], "C2": [-0.48, -3.2, -1.77], "O256": [-2.05, -1.47, -3.39], "Si46": [-2.22, -3.63, 1.73], "C13": [-3.68, -2.49, -1.63], "Si214": [-3.32, -0.6, -3.85]}}, "change of HSE06's formation energy in a cell of twice the area, eV": 0.03, "higher_forms_without_the_electronic_search": {"r²SCAN": [{"eV_higher": 0.64, "net_spin_moment_mu_B": 0, "new_bonds_angstrom": {"Si17–O283": 1.88, "Si19–O283": 1.77, "Si20–O283": 1.78, "Si48–O283": 1.78}}, {"eV_higher": 1.06, "net_spin_moment_mu_B": 0, "new_bonds_angstrom": {"Si19–O283": 1.92, "Si20–O283": 1.65, "C35–Si80": 2.09, "Si48–O283": 1.82}, "broken_bonds_angstrom": {"Si20–C35": 3.24}}]}}], "to_add_to_HSE06's_formation_energies_eV": {"with O from amorphous SiO₂ that is in equilibrium with the element Si": 4.29}, "agreement_of_the_functionals": {"formation_energies_of_one_sign": "5 of 5"}, "run_times": ["r²SCAN relaxation in our DFT code, 40 runs (282 to 283 atoms): 48 to 627 s each on 16 vCPUs (AMD EPYC, AMD EPYC 9755, Intel Xeon, Intel Xeon 6975P-C).", "search of the defect's forms with the learned potential PET-MAD, 2 runs (283 atoms): 496 to 845 s each on 16 vCPUs (AMD EPYC).", "r²SCAN single point with a search for lower states in our DFT code, 7 runs (282 to 283 atoms): 100 to 325 s each on 16 vCPUs (AMD EPYC, Intel Xeon).", "r²SCAN rough single points on the proposed forms in our DFT code, 5 runs (283 atoms): 61 to 251 s each on 16 vCPUs (AMD EPYC, AMD EPYC 9755, Intel Xeon).", "relaxations with a learned potential, and not DFT, 10 runs (283 atoms): 7 to 20 s each on one shared H100.", "HSE06 relaxation in our DFT code, 8 runs (282 to 283 atoms): 210 to 799 s each on 16 vCPUs (AMD EPYC, Intel Xeon).", "HSE06 single point with a search for lower states in our DFT code (282 atoms): 29 s on one H200.", "HSE06 single point with a search for lower states in our DFT code, 11 runs (283 atoms): 437 to 1,467 s each on 32 vCPUs (AMD EPYC, AMD EPYC 9755, Intel Xeon).", "HISS single point with a search for lower states in our DFT code, 5 runs (283 atoms): 574 to 2,148 s each on 32 vCPUs (AMD EPYC, Intel Xeon).", "HISS single point with a search for lower states in our DFT code (282 atoms): 53 s on one H200.", "TASK single point with a search for lower states in our DFT code, 6 runs (282 to 283 atoms): 82 to 306 s each on 16 vCPUs (AMD EPYC, Intel Xeon 6975P-C).", "HSE06 relaxation in our DFT code (564 atoms): 32 s on one H200.", "HSE06 relaxation in our DFT code, 5 runs (565 atoms): 31 to 62 s each on one H100."]}